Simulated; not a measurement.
{"formula": "AgAl7", "space_group": "P-1", "property": "orbital make-up of the electronic states", "method": {"name": "r²SCAN, with Löwdin's projections of the states", "program": "our DFT code", "known_error": "In our tests on 61 crystals, our DFT code and VASP agreed within 0.05 eV on a centre and 1 point on a share nine times in ten, but another choice of orbitals often changes a share by 10 to 60% of itself, and typically moves a centre by 0.1 eV, or by 0.3 for an early metal's d and 0.7 for a metal's p."}, "notes": ["Our DFT code projects the states on free atoms' orbitals, made orthogonal by Löwdin's method, and our own script averages over energy, so counts and shares are approximate.", "A shell's centre is the mean energy of the middle 80% of its filled states, over all its element's atoms, and its marks are the means around their 10% and 90% points. Its count includes its share of the bonds, so a formally empty shell has one too.", "Energies are from the Fermi level, and states are counted down to −12 eV, or −17 for Al 3p. A shell may have gaps between its marks, so its centre is a mean and needn't be a level. Weight in a distant band can pull a mark far out, and the centre too.", "Densities of states are of both spins, and are converged to about 5%, except beside narrow peaks and in dips. Those at the Fermi level are averaged over about 0.1 eV, so beside a steep edge they take in its tail.", "The rest of the states lies in shells that aren't named, such as most elements' outer s, or in no orbital, as between the atoms. Most metals' empty p shells aren't projected on, so their neighbours' counts and shares take in part of that weight."], "caution": "The crystal's structure or ground state is in some doubt; see the notes after the results.", "structure": {"cell": {"a": 4.922, "b": 4.938, "c": 5.643, "alpha": 89.95, "beta": 106.48, "gamma": 99.65}, "sites": [["Ag", "1a", 0, 0, 0], ["Al", "1b", 0, 0, 0.5], ["Al", "2i", 0.0013, 0.5012, 0.7468], ["Al", "2i", 0.4999, 0.7487, 0.1261], ["Al", "2i", 0.4989, 0.2532, 0.3754]], "relaxed_in": "r²SCAN", "starting_structure": "a calculated one from the Alexandria database"}, "values": {"filled_shells": {"Ag 4d": {"electrons_per_atom": 9.7, "centre_eV": -6.11, "lower_mark_eV": -7.0, "upper_mark_eV": -4.4}, "Al 3p": {"electrons_per_atom": 2.1, "centre_eV": -4.5, "lower_mark_eV": -8.9, "upper_mark_eV": -0.9}}, "states_at_the_fermi_level_per_eV_per_atom": 0.36, "mean_states_per_eV_per_atom_in_ranges_from_the_fermi_level": {"−1.5 to 0 eV": 0.34, "−0.3 to 0 eV": 0.35, "0 to 0.3 eV": 0.35, "0 to 1.5 eV": 0.37}, "shares_at_the_fermi_level_percent": {"Al 3p": 59, "Ag 4d": 3, "the rest": 37}, "states_at_the_fermi_level_per_eV_per_atom_of_its_element": {"Ag 4d": 0.091, "Al 3p": 0.24}}, "ground_state": {"method": "r²SCAN", "program": "our DFT code", "energy_above_hull_meV_per_atom": 40, "magnetic_order": "none"}, "notes_on_the_results": {"notes": ["Within 1.5 eV of the Fermi level the density of states, per eV and atom and averaged over about 0.1 eV, is highest (0.41) at the upper end of that range. Within 1.5 eV of the Fermi level it is lowest (0.33) at −1.30 eV.", "The remaining notes are on the crystal's structure and ground state.", "Another structure of this formula, one from Alexandria in space group R-3m, lies 32 meV per atom below the crystal."]}, "run_times": {"this_property": ["Our DFT code, r²SCAN single point with density of states (8 atoms, 392 k-points, 2,352-point k-mesh for the density of states): 34 s on 16 vCPUs (Intel Xeon)."]}}